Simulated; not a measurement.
{"formula": "La2Pd3AuGa4", "space_group": "P-4m2", "property": "electric field gradients and quadrupole couplings", "method": {"name": "r²SCAN", "program": "our DFT code", "known_error": "These runs use's own PAW data, which differ from the ground state's."}, "notes": ["The gradients are for atoms at rest. Vzz is the tensor's principal value of largest size. A coupling is the size of eQVzz/h, for the isotope's tabulated quadrupole moment Q (Stone, IAEA, INDC(NDS)-0833, 2021). A site's number counts its element's sites in the structure's order.", "Spin–orbit coupling is left out, which can move the gradients at and beside Au. In our tests it moved some heavy elements' by next to nothing, and Bi's in Bi₂Se₃ by over half."], "caution": "Some of these results are doubtful; see the notes after them.", "structure": {"cell": {"a": 4.433, "c": 10.143}, "sites": [["La", "2g", 0, 0.5, 0.2529], ["Pd", "1a", 0, 0, 0], ["Pd", "2g", 0, 0.5, 0.6252], ["Au", "1b", 0.5, 0.5, 0], ["Ga", "1c", 0.5, 0.5, 0.5], ["Ga", "1d", 0, 0, 0.5], ["Ga", "2g", 0, 0.5, 0.87]], "relaxed_in": "r²SCAN", "starting_structure": "a calculated one from the Alexandria database"}, "values": {"sites": {"La": {"Vzz_1e21_V_per_m2": 4.02, "asymmetry": 0.24, "isotope": "139La", "quadrupole_coupling_size_MHz": 20.0, "highest_NQR_line_MHz": 4.27}, "Pd1": {"Vzz_1e21_V_per_m2": 4.49, "asymmetry": 0.0, "isotope": "105Pd", "quadrupole_coupling_size_MHz": 71.6, "highest_NQR_line_MHz": 21.5}, "Pd2": {"Vzz_1e21_V_per_m2": -1.0, "asymmetry": 0.5, "isotope": "105Pd", "quadrupole_coupling_size_MHz": 16.0, "highest_NQR_line_MHz": 4.59}, "Au": {"Vzz_1e21_V_per_m2": 5.16, "asymmetry": 0.0, "Vzz_axis": "along c", "isotope": "197Au", "quadrupole_coupling_size_MHz": 68.2, "highest_NQR_line_MHz": 34.1}, "Ga1": {"Vzz_1e21_V_per_m2": -2.35, "asymmetry": 0.0, "isotope": "69Ga", "quadrupole_coupling_size_MHz": 9.7, "highest_NQR_line_MHz": 4.85}, "Ga2": {"Vzz_1e21_V_per_m2": -2.26, "asymmetry": 0.0, "isotope": "69Ga", "quadrupole_coupling_size_MHz": 9.33, "highest_NQR_line_MHz": 4.67}, "Ga3": {"Vzz_1e21_V_per_m2": -1.6, "asymmetry": 0.35, "isotope": "69Ga", "quadrupole_coupling_size_MHz": 6.61, "highest_NQR_line_MHz": 3.37}}}, "ground_state": {"method": "r²SCAN", "program": "our DFT code", "energy_above_hull_meV_per_atom": 10, "magnetic_order": "none"}, "notes_on_the_results": {"notes": ["At Au, a coarser mesh of k-points changes the gradient by 7%.", "By Löwdin's projections in our DFT code, Au's d orbitals hold 9.56 electrons, and dxy + dx²−y² − (dxz + dyz)/2 − dz² is 0.00, with z along the axis of Vzz. These counts move charge from anions to cations, so they compare only between sites with like neighbours, and to about 0.03 electron. A positive imbalance makes Vzz more positive, but uneven p orbitals, which aren't counted, often outweigh it.", "The gradient at Pd1 and Pd2 is what is left of large parts that cancel. In our repeats of gradients over 0.3 × 10²¹ V/m² that passed our other checks, our DFT code's and VASP's sizes differed by over a quarter at 3 of 36 sites of Pd.", "The gradient at Au is less sure than the known error says. Those of linear gold(I) were 11 to 38% too small, and those of square-planar gold(III) up to 1.9 mm/s off, most of all where the measured one is near zero.", "At La, Pd1, Pd2, Ga1, Ga2 and Ga3, a coarser mesh of k-points may change the gradient by up to a quarter, or by 0.04 × 10²¹ V/m² where it is small."]}, "run_times": {"this_property": ["Our DFT code, r²SCAN single point with electric field gradients (10 atoms, 1,960 k-points): 77 s on 4 vCPUs (Intel Xeon).", "Our DFT code, r²SCAN single point with electric field gradients on a coarser k-mesh as a check (10 atoms, 968 k-points): 1.7 min on 4 vCPUs (Intel Xeon).", "Our DFT code, r²SCAN single point (10 atoms, 432 k-points): 44 s on 4 vCPUs (AMD EPYC).", "Together these used 15 vCPU-minutes."]}}